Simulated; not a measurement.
{"formula": "BaGe2", "space_group": "I4_1/amd", "property": "relaxed structure and ground state", "method": {"name": "optB88-vdW", "program": "VASP 6.6.1", "in_general": "The crystal is relaxed with density functional theory in VASP, a plane-wave PAW code, using optB88-vdW, a nonlocal van der Waals functional, with spin. DFT starts from a learned potential's guess (PET-MAD or PET-OMat) where that lies near the starting structure, and from the starting structure too where the guess goes far. A few collinear magnetic orders are tried wherever a moment survives, and the relaxation keeps the starting symmetry unless such an order lowers it. All this is at 0 K, for perfectly ordered crystals, without zero-point energy, spin–orbit coupling or a Hubbard U. VASP gives the energies, forces and stresses, and our own optimiser moves the atoms and the cell, with the stress corrected for the finite cutoff."}, "structure": {"origin_choice": 2, "cell": {"a": 4.792, "c": 14.864}, "sites": [["Ba", "4a", 0, 0.75, 0.125], ["Ge", "8e", 0, 0.25, 0.2917]], "relaxed_in": "optB88-vdW", "starting_structure": "a measured one from the Crystallography Open Database", "before_relaxation": {"space_group": "I4_1/amd", "origin_choice": 2, "cell": {"a": 4.769, "c": 14.737}, "sites": [["Ba", "4a", 0, 0.75, 0.125], ["Ge", "8e", 0, 0.25, 0.2918]]}}, "values": {"volume_Å3_per_atom": 28.45, "density_g_per_cm3": 5.5, "formation_energy_eV_per_atom": -0.582, "band_gap_eV": 0.0, "magnetic_order": "none"}, "measured": ["Measured at an unlisted temperature: a = 4.769 Å and c = 14.737 Å (Zeitschrift für Naturforschung B 35, 397, 1980; COD 7221343). That crystal was made under high pressure. The relaxed volume is 1.8% larger. In the measured cell, the relaxed fractional coordinates put every atom within 0.01 Å of its measured place."], "notes_on_the_results": {"notes": ["Relaxed BaGe₂: space group I4_1/amd, 6 atoms in the primitive cell, 28.45 Å³ per atom, 5.50 g/cm³", "Neighbours: Ba has 12 Ge (4 at 3.45 and 8 at 3.61 Å). Ge has 3 Ge (1 at 2.48 and 2 at 2.70 Å) and 6 Ba (2 at 3.45 and 4 at 3.61 Å).", "Formation energy: −0.582 eV per atom, from bcc Ba (space group Im-3m) and Ge (space group Fd-3m).", "Magnetism: no moments survive from a start with parallel spins.", "Band gap (optB88-vdW): none, so it is a metal. The density of states at the Fermi level, averaged over about 0.1 eV, is 0.42 per eV per atom."]}, "run_times": {"this_calculation": ["VASP, optB88-vdW single point, 2 runs (6 atoms): 30 s (32 k-points, spin-polarised, light settings) and 73 s (288 k-points) on 16 vCPUs.", "The learned potential PET-OMat, finite-difference Hessian to precondition DFT's relaxation (6 atoms): 10 s on 4 vCPUs (Intel Xeon).", "VASP, optB88-vdW relaxation (6 atoms, 147 k-points, 4 steps): 2.2 min on 16 vCPUs (Intel Xeon).", "VASP, optB88-vdW single point with band energies (6 atoms, 256 k-points, bands at 87 k-points): 97 s on 16 vCPUs (Intel Xeon).", "Together these used 89 vCPU-minutes."]}}